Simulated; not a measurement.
{"formula": "Ba2Cd(OH)6", "space_group": "P2_1/c", "property": "relaxed structure and formation energy", "method": {"name": "r²SCAN", "program": "dft", "known_error": "On oxides and halides in our tests, it missed measured formation enthalpies by 0.07 eV per atom and volumes by 1% on average. Its competing phases and elements may have used any of our builds. Put on one zero, their energies agreed within 0.13 meV per atom in nine of ten, but about one magnetic run in fifty ended in another state."}, "notes": ["A learned potential took the relaxation's first steps, and DFT finished it. No distortion of lower symmetry was looked for, except any that an order of spins or orbitals brings, so the crystal may be unstable against one.", "The hull is built from a list of measured and predicted phases of these elements, in the same method. Most of those were relaxed by a learned potential and then loosely by DFT, which in a few left the potential's cell as it was.", "The formation energy leaves out zero-point energy, which matters with so much hydrogen.", "A label such as O1 counts that element's sites, in the structure's order.", "The formation energy is relative to bcc Ba, hcp Cd, O₂ molecules and H₂ molecules.", "Our list of phases has no other structure of this formula, so none was compared.", "The gap in r²SCAN is typically 20 to 30% too narrow, by our tests."], "structure": {"cell": {"a": 6.046, "b": 6.554, "c": 10.498, "beta": 124.63}, "sites": [["Ba", "4e", 0.274, 0.0668, 0.7457], ["Cd", "2a", 0, 0, 0], ["O", "4e", 0.164, 0.0295, 0.2573], ["O", "4e", 0.2252, 0.7088, 0.0415], ["O", "4e", 0.3809, 0.2154, 0.0513], ["H", "4e", 0.2947, 0.1787, 0.4731], ["H", "4e", 0.3076, 0.5681, 0.8178], ["H", "4e", 0.3162, 0.7105, 0.9898]], "relaxed_in": "r²SCAN", "before_relaxation": {"source": "a guess, made by putting other elements into another crystal's structure, and relaxing or resizing it with learned potentials", "space_group": "P2_1/c", "cell": {"a": 6.205, "b": 6.521, "c": 10.629, "beta": 125.05}, "sites": [["Ba", "4e", 0.2777, 0.0724, 0.7486], ["Cd", "2a", 0, 0, 0], ["O", "4e", 0.1495, 0.0261, 0.2547], ["O", "4e", 0.2274, 0.7061, 0.0467], ["O", "4e", 0.3803, 0.2078, 0.0556], ["H", "4e", 0.2926, 0.1845, 0.4795], ["H", "4e", 0.2953, 0.5685, 0.8111], ["H", "4e", 0.2983, 0.7066, 0.9862]]}}, "values": {"formation_energy_eV_per_atom": -1.698, "energy_above_hull_meV_per_atom": 0, "cohesive_energy_eV_per_atom": 4.11, "band_gap_eV": 3.84, "gap_is_direct": true, "least_direct_gap_eV": 3.84, "density_g_per_cm3": 4.75, "volume_Å3_per_atom": 11.41, "magnetic_order": "none", "dimensions_of_bonding": 3, "is_polar": false, "nearest_neighbours_Å": {"O–H": 0.97, "Cd–O": 2.24, "Ba–O": 2.69}, "neighbours": {"Ba": "8 O at 2.69 to 3.05 Å [1 more O at 3.47 Å]", "Cd": "6 O (2 at 2.24, 2 at 2.30 and 2 at 2.49 Å) [CdO₆ octahedron, uneven bonds, angles 87 to 93°]", "O1": "1 H at 0.97 Å, 1 Cd at 2.30 Å and 2 Ba at 2.71 and 2.75 Å", "O2 and O3": "1 H at 0.97 Å, 1 Cd at 2.24 to 2.49 Å and 3 Ba at 2.69 to 3.05 Å", "H1, H2 and H3": "1 O at 0.97 Å, facing 1 O at 2.12 to 2.16 Å (O–H···O 156 to 179°)"}, "shortest_distances_of_other_pairs_Å": {"Ba–Cd": 3.55}, "lowest_mixture_of_other_formulas": [{"formula": "Ba(OH)2", "space_group": "P2_1/c", "share_of_atoms": 0.667, "formation_energy_eV_per_atom": -1.939, "structure_is_from": "the Materials Project"}, {"formula": "Cd(OH)2", "space_group": "Cm", "share_of_atoms": 0.333, "formation_energy_eV_per_atom": -1.159, "structure_is_from": "the Materials Project"}], "energy_above_that_mixture_meV_per_atom": -19}, "notes_on_the_results": {"notes": ["Through its 8 O, Ba shares a face with 1 Cd, edges with 4 Ba and 2 Cd, and corners with 6 Ba and 1 Cd. Through its 6 O, Cd shares faces with 2 Ba, edges with 4 Ba, and corners with 2 Ba.", "The relaxed crystal is itself among the listed phases, one built by analogy with a form of Ba₂CoO₆H₆.", "No moments survive from a start with parallel spins.", "The band gap is direct, at Γ."]}, "run_times": {"relaxation_and_ground_state": ["The learned potential PET-MAD, first guess at the structure, which DFT may not use (30 atoms): 14 s on 4 vCPUs (AMD EPYC).", "r²SCAN single point, 2 runs (30 atoms): 6 s (36 k-points, spin-polarised) and 9 s (120 k-points) on 16 vCPUs (AMD EPYC).", "r²SCAN relaxation (30 atoms, 36 k-points, 6 steps): 8 s on 16 vCPUs (AMD EPYC).", "r²SCAN single point with band energies (30 atoms, 36 k-points, bands at 73 k-points): 11 s on 16 vCPUs (AMD EPYC).", "r²SCAN single point with band energies (30 atoms, 36 k-points, bands at 5 k-points): 22 s on 4 vCPUs (Intel Xeon).", "Together these used 11 vCPU-minutes."]}}